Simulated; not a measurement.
{"formula": "YSi0.75Co0.25", "space_group": "Cmcm", "property": "random alloy", "of": {"alloy": "YSi1-xCox", "x": 0.25}, "method": {"name": "r²SCAN on a special quasirandom cell of 64 atoms, at 0 K and without the entropy of mixing", "program": "The DFT code, and icet 4.0 for the arrangement", "known_error": "We have no test on such alloys, and in our tests on eight alloys of two metals, the mixing energy missed the measured or fitted one by 17 meV per atom on average, and by 48 in Cu–Au."}, "notes": ["Those differ slightly, which adds to the error of any difference between the runs, and can by itself fail a check.", "The cell's spins were started in the antiferromagnetic order that was found for YCo. No other start was tried, so a lower state may exist, and a real alloy's spins may be disordered. The mixing energy is taken from each end member's own lowest state, which for YSi has no moments.", "In our tests on metals, r²SCAN made strong magnets' moments 14% too large on average, and gave moments to many that have no magnetic order, which can also shift a mixing energy.", "The distances are means over each shared site's 2 nearest atoms.", "Our list of phases has no other structure of this formula, so none was compared.", "r²SCAN puts the magnetic metals Cr, Fe and Co too low in energy beside many of their compounds, so one that has been made can seem unstable, most of all where that element is among its competing phases. In our tests, the formation energies of CoSb, Co₂P, Zr₂Co, HfCo₂, FeGe, FeSi and Cr₃Si lay about 0.1 to 0.2 eV per atom above measured ones, but those of Pt's alloys with Cr or Fe (CrPt₃, FePt, FePt₃ and Fe₃Pt) lay about as far below."], "values": {"mixing_energy_meV_per_atom": 18.0, "interaction_parameter_eV_per_shared_site": 0.192, "formation_energy_eV_per_atom": -0.682, "net_spin_moment_μB_per_atom": null, "mean_sizes_of_spin_moments_in_atomic_spheres_μB": {"Co": 1.43}, "density_g_per_cm3": 4.76, "volume_Å3_per_atom": 21.76, "volume_above_vegards_law_percent": 1.1, "mean_nearest_neighbour_distances_Å": {"Si–Si": 2.46, "Si–Co": 2.43, "Co–Co": 2.25}}, "structure": {"cell": {"a": 4.202, "b": 10.549, "c": 3.927}, "sites": [["Y", "4c", 0, 0.1406, 0.25], [{"Si": 0.75, "Co": 0.25}, "4c", 0, 0.432, 0.25]], "relaxed_in": "r²SCAN", "starting_structure": "one between the relaxed YSi and YCo, both begun in the structure of YSi, which is a calculated one from the Materials Project"}, "ground_state": {"method": "r²SCAN", "program": "dft", "energy_above_hull_meV_per_atom": 87}, "notes_on_the_results": {"notes": ["Among measured and predicted phases the hull is of Y5Si3 (P6_3/mcm), YCo2Si2 (I4/mmm) and YCoSi (P4/nmm), and lies 69 meV per atom below the end members in this structure, from which the mixing energy is taken.", "The mixing energy takes the end members on the cell's own k-points, and would be 17.9 meV per atom with them on their usual meshes. In our tests on small cells of metals, the k-points left errors of up to 4 meV per atom in the mixing energy.", "The structure is the supercell's average, in YSi's symmetry, and the atoms lie up to 0.21 Å from its sites. A learned potential took the relaxation's first steps, and DFT finished it.", "The formation energy is relative to hcp Y (ferromagnetic in r²SCAN, unlike the real metal; the moments lower it by about 40 meV per atom), diamond Si and ferromagnetic fcc Co (lower in r²SCAN than its usual form).", "The cell's net moment of 0.04 μB per atom doesn't count as a value, since it may depend on this one arrangement, and on how its spins were started."]}, "run_times": {"this_property": ["r²SCAN single point, 24 runs: from 2 s (4 atoms, 120 k-points, spin-polarised) to 20 s (8 atoms, 210 k-points, spin-polarised, light settings) on 4 vCPUs, summing to 4.1 min.", "r²SCAN single point, 12 runs: from 5 s (8 atoms, 256 k-points, spin-polarised, light settings) to 14 min (64 atoms, 80 k-points, spin-polarised) on 16 vCPUs, summing to 16 min.", "r²SCAN relaxation, 3 runs (4 atoms): from 7 s (448 k-points, 5 steps) to 19 s (160 k-points, spin-polarised, 7 steps) on 4 vCPUs, summing to 35 s.", "r²SCAN relaxation, 5 runs: from 12 s (4 atoms, 2,496 k-points, 5 steps) to 12 min (64 atoms, 36 k-points, spin-polarised, 5 steps) on 16 vCPUs, summing to 13 min.", "r²SCAN single point with band energies (4 atoms, 480 k-points, bands at 401 k-points): 8 s on 4 vCPUs (AMD EPYC 9R45).", "r²SCAN single point with band energies, 3 runs (8 atoms, 560 k-points, spin-polarised): from 13 s (bands at 34 k-points) to 23 s (bands at 381 k-points) on 16 vCPUs (AMD EPYC), summing to 52 s.", "The learned potential PET-OMat, first guess at the structure, which DFT may not use (4 atoms): 7 s on 4 vCPUs (Intel Xeon).", "r²SCAN single point (4 atoms, 400 k-points, spin-polarised, light settings): 39 s on 4 vCPUs (AMD EPYC).", "The learned potential PET-OMat, relaxations of the shaken end members, with the choice of their supercell (64 atoms): 15 s on 4 vCPUs (Intel Xeon).", "icet and the learned potential PET-OMat, search for a special quasirandom structure, and its relaxation to start DFT from (64 atoms): 20 s on 4 vCPUs (Intel Xeon).", "Together these used 8.5 vCPU-hours.", "Its runs, timed or not, include those on its pure end members."]}}